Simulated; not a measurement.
{"formula": "Cs2AgVS4", "space_group": "Fddd", "property": "relaxed structure and ground state", "method": {"name": "PBE0", "program": "dft", "in_general": "The crystal is relaxed with density functional theory in a plane-wave PAW code, using PBE0, a hybrid functional with a quarter of exact exchange, with spin. DFT starts from a learned potential's guess (PET-MAD or PET-OMat) where that lies near the starting structure, and from the starting structure too where the guess goes far. A few collinear magnetic orders are tried wherever a moment survives, and the relaxation keeps the starting symmetry unless such an order lowers it. All this is at 0 K, for perfectly ordered crystals, without zero-point energy, spin–orbit coupling, a Hubbard U or long-range dispersion forces. Here r²SCAN relaxes each crystal first and searches its magnetic orders. PBE0 then relaxes it again on a coarser k-mesh, and its energy is corrected to the usual mesh by the change that r²SCAN shows between the two. In HSE06, where we tested it, that leaves an error of about 2 meV per atom in an insulator, and up to 20 in a metal. Where both functionals give a crystal no moments and a gap of over 0.15 eV, and r²SCAN shows that the coarser mesh displaces its structure, that is corrected in the same way."}, "structure": {"origin_choice": 2, "cell": {"a": 5.885, "b": 14.221, "c": 24.613}, "sites": [["Cs", "16g", 0.125, 0.125, 0.4466], ["Ag", "8a", 0.125, 0.125, 0.125], ["V", "8b", 0.125, 0.125, 0.625], ["S", "32h", 0.0748, 0.2847, 0.9265]], "relaxed_in": "PBE0", "starting_structure": "a measured one from the Crystallography Open Database", "before_relaxation": {"space_group": "Fddd", "origin_choice": 2, "cell": {"a": 5.846, "b": 13.943, "c": 24.241}, "sites": [["Cs", "16g", 0.125, 0.125, 0.446], ["Ag", "8a", 0.125, 0.125, 0.125], ["V", "8b", 0.125, 0.125, 0.625], ["S", "32h", 0.0788, 0.2821, 0.9278]]}}, "values": {"volume_Å3_per_atom": 32.19, "density_g_per_cm3": 3.57, "band_gap_eV": 3.19, "least_direct_gap_eV": 3.38, "magnetic_order": "none"}, "measured": ["Measured at an unlisted temperature: a = 5.846 Å, b = 13.943 Å and c = 24.241 Å (Tillinski et al., Zeitschrift für anorganische und allgemeine Chemie, 1998; COD 1509287). The relaxed volume is 4.2% larger. In the measured cell, the relaxed fractional coordinates put every atom within 0.06 Å of its measured place."], "notes_on_the_results": {"notes": ["Relaxed Cs₂AgVS₄: space group Fddd, 16 atoms in the primitive cell, 32.19 Å³ per atom, 3.57 g/cm³", "Neighbours: Cs has 8 S at 3.52 to 3.99 Å. Ag has 4 S at 2.53 Å and 2 V at 2.94 Å [AgS₄ tetrahedron, angles 91 to 120°]. V has 4 S at 2.15 Å and 2 Ag at 2.94 Å [VS₄ tetrahedron, angles 107 to 114°]. S has 1 V at 2.15 Å, 1 Ag at 2.53 Å (V–S–Ag 77°) and 4 Cs at 3.52 to 3.99 Å.", "Formation energy: −1.124 eV per atom, from bcc Cs (space group Im-3m), fcc Ag (space group Fm-3m), bcc V (space group Im-3m) and orthorhombic S₈ (space group Fddd).", "Magnetism: no moments.", "r²SCAN had relaxed the crystal to 31.64 Å³ per atom.", "Band gap (PBE0): 3.19 eV, indirect, from a point near k = (0.51, 0, 0.05) to Γ. The least direct gap is 3.38 eV, at a point near k = (0.49, 0, 0.05). On this structure r²SCAN's gap is 1.64 eV, and its least direct gap is 1.84 eV. Here k is in the reciprocal axes of the conventional cell."]}, "run_times": {"this_calculation": ["r²SCAN single point, 4 runs (16 atoms): from 16 s (20 k-points, spin-polarised) to 42 s (80 k-points) on 4 vCPUs (AMD EPYC), summing to 1.7 min.", "r²SCAN relaxation (16 atoms, 20 k-points, 5 steps): 16 s on 4 vCPUs (AMD EPYC).", "PBE0 relaxation (16 atoms, 15 k-points, 4 steps): 36 s on 16 vCPUs (AMD EPYC).", "r²SCAN single point with band energies, 3 runs (16 atoms, 20 k-points): from 8 s (bands at 55 k-points) to 11 s (bands at 46 k-points) on 16 vCPUs (AMD EPYC), summing to 29 s.", "PBE0 single point with band energies (16 atoms, 24 k-points, bands at 2 k-points): 40 s on 32 vCPUs (AMD EPYC).", "Together these used 46 vCPU-minutes."]}}